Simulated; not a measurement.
{"formula": "Ba2Al", "space_group": "C2/m", "property": "a calculation that gave no result", "of": {"calculation": "the spins' linear response", "settings": {"transition": "Curie", "functional": "r2SCAN"}}, "method": {"name": "the spins' linear response, for the crystal as relaxed in r²SCAN+rVV10", "program": "dft"}, "caution": "The crystal's structure or ground state is in some doubt; see the notes after the results.", "structure": {"cell": {"a": 18.144, "b": 4.6, "c": 6.923, "beta": 102.82}, "sites": [["Ba", "4i", 0.0821, 0, 0.2904], ["Ba", "4i", 0.3429, 0, 0.1737], ["Al", "4i", 0.2629, 0, 0.6047]], "relaxed_in": "r²SCAN+rVV10", "starting_structure": "a calculated one from the Alexandria database"}, "ground_state": {"method": "r²SCAN+rVV10", "program": "dft", "energy_above_hull_meV_per_atom": 41, "magnetic_order": "ferromagnetic", "kind_of_order_is_decided_in_this_method": false}, "notes_on_the_results": {"notes": ["The calculation in r²SCAN gave no ordering temperature. The response couldn't be completed, as happens where a moment dies on the finer mesh or the state is unstable, so there are no values.", "The remaining notes are on the crystal's structure and ground state.", "The crystal's strongest bonds, judged by their lengths, formed layers before its relaxation, and now form a three-dimensional network.", "The magnetic order is undecided, since a rougher run with opposed spins, which are slight within the atomic spheres, ended near or below parallel spins and wasn't followed up. DFT often gives a metal weak moments that the real one lacks, so this one's may not be real."]}, "run_times": {"this_calculation": ["r²SCAN single point (6 atoms, 72 k-points, spin-polarised, light settings): 12 s on 4 vCPUs (AMD EPYC).", "r²SCAN single point with exchange couplings, stopped by an error (6 atoms, 336 k-points, spin-polarised): 7.7 min on 16 vCPUs (AMD EPYC).", "Together these used 2.1 vCPU-hours."]}}